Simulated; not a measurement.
{"formula": "RbBe2MoF8", "space_group": "R-3", "property": "orbital make-up of the electronic states", "method": {"name": "r²SCAN+U (U = 2.7 eV on Mo), with Löwdin's projections of the states", "program": "our DFT code", "known_error": "In our tests on eleven compounds of Cr to Ni, VASP's U, which acts on other orbitals than our DFT code's, gave the d states 1 to 9 points more of the valence edge, in one made the lowest empty state another band's, and moved the d states' centre up by up to 0.4 eV and the anion's p down by up to 0.6 in the five where those were compared, while another choice of orbitals often changes a share by 10 to 60% of itself."}, "notes": ["Our DFT code projects the states on free atoms' orbitals, made orthogonal by Löwdin's method, and our own script averages over energy, so counts and shares are approximate.", "A shell's centre is the mean energy of the middle 80% of its filled states, over all its element's atoms, and its marks are the means around their 10% and 90% points. Its count includes its share of the bonds, so a formally empty shell has one too.", "What a shell has below the lowest energy that is counted, as in the 2s bands of N, O and F, is left out, so its count can be short.", "Energies are from the valence-band top, and states are counted down to −12 eV, or −17 for Rb 4p. A shell may have gaps between its marks, so its centre is a mean and needn't be a level. Weight in a distant band can pull a mark far out, and the centre too.", "The U lowers the filled states of the shell that it acts on and raises the empty ones, so these figures depend on its size.", "The shares of the highest filled and the lowest empty state are means over any states that are degenerate with them. Those within 0.3 eV can differ, since a flatter band nearby can outweigh that state.", "The rest of the states lies in shells that aren't named, such as most elements' outer s, or in no orbital, as between the atoms. Most metals' empty p shells aren't projected on, so their neighbours' counts and shares take in part of that weight.", "These states are calculated without spin–orbit coupling, which would split Rb 4p.", "The remaining notes are on the crystal's structure and ground state.", "The gap in r²SCAN+U may be too narrow, but a U on Mo or W can also open a gap in a crystal that is really a metal.", "r²SCAN+U can choose the wrong magnetic order, or give one to a crystal that really has none."], "caution": "The crystal's structure or ground state is in some doubt; see the notes after the results.", "structure": {"cell": {"a": 4.874, "c": 24.562}, "sites": [["Rb", "3a", 0, 0, 0], ["Be", "6c", 0, 0, 0.2411], ["Mo", "3b", 0, 0, 0.5], ["F", "6c", 0, 0, 0.3013], ["F", "18f", 0.0169, 0.308, 0.2172]], "relaxed_in": "r²SCAN+U (U = 2.7 eV on Mo)", "starting_structure": "a calculated one from the Alexandria database"}, "values": {"filled_shells": {"Rb 4p": {"electrons_per_atom": 6.0, "centre_eV": -8.12, "lower_mark_eV": -8.2, "upper_mark_eV": -8.0}, "Mo 4d": {"electrons_per_atom": 3.8, "centre_eV": -2.26, "lower_mark_eV": -6.2, "upper_mark_eV": 0.0}, "F 2p": {"electrons_per_atom": 5.6, "centre_eV": -4.02, "lower_mark_eV": -6.1, "upper_mark_eV": -2.2}}, "shares_within_0.3_eV_of_the_valence_band_top_percent": {"Mo 4d": 70, "F 2p": 27, "the rest": 3}, "shares_within_0.3_eV_of_the_conduction_band_bottom_percent": {"Mo 4d": 85, "F 2p": 10, "the rest": 5}, "shares_of_the_highest_filled_state_percent": {"Mo 4d": 69, "F 2p": 27, "the rest": 4}, "shares_of_the_lowest_empty_state_percent": {"Mo 4d": 92, "F 2p": 6, "the rest": 1}, "other_spins_edge_below_the_valence_band_top_eV": 1.97, "other_spins_edge_above_the_conduction_band_bottom_eV": 0.15, "top_and_bottom_have_opposite_spins": true}, "ground_state": {"method": "r²SCAN+U", "program": "our DFT code", "energy_above_hull_meV_per_atom": 5, "magnetic_order": "ferromagnetic", "kind_of_order_is_decided_in_this_method": false}, "notes_on_the_results": {"notes": ["The highest energy at which Rb 4p holds most of the states is −8.04 eV, and the next band begins 1.10 eV above that.", "The remaining notes are on the crystal's structure and ground state.", "The magnetic order is undecided, since the lowest states are too close to rank with confidence."]}, "run_times": {"this_property": ["Our DFT code, r²SCAN+U single point with density of states (12 atoms, 6×6×6 k-mesh, 13×13×13 k-mesh for the density of states, spin-polarised): 49 s on 16 vCPUs (Intel Xeon)."]}}